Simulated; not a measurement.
{"property": "formation energy and charge levels of a defect in a 2D semiconductor or insulator", "host": "monolayer MoS₂ (2H)", "formula": "MoS2", "defect": "P on a site of Mo", "symbol": "P_Mo", "series": ["Atoms on a site of Mo, in monolayer MoS₂, with what is put in changing", "Monolayers with P on the site of a cation, with the host changing"], "method": "Plane-wave PAW DFT in our DFT code, on a free-standing monolayer that repeats only in its plane, with no symmetry and no vibrations. r²SCAN+rVV10 made 79 rough relaxations in a cell of 48 sites at one k-point, from different sites, remade bonds, random moves and net spins, and from the lowest neutral shapes among 120 relaxations in the learned potential PET-MAD and in another. r²SCAN+rVV10 relaxed the lowest few at each charge in the main cell of 108 sites at Γ, and HSE06, which has no dispersion here, relaxed the lowest few of those, and each charge's shape at the next. r²SCAN+rVV10 also tried HSE06's lowest. rev-vdW-DF2 relaxed only r²SCAN+rVV10's lowest, or failing that HSE06's. Each of these three functionals has its own lattice, which is held. Forces were brought under 0.025 eV/Å. The charges from −2 to +2 were tried. The screened hybrid is a single point on HSE06's structure. It is r²SCAN with a share of exact exchange that follows the sheet's calculated screening, from 6% at short range to 100% at long range. Spin–orbit coupling is only in the values that name it, which are single points with any moment along the normal. Each listed charge's lowest state in the main cell was tested by our DFT code's search for lower electronic states. A charged cell is corrected to a lone defect by our own form of the dielectric-slab correction (after Komsa and others, Phys. Rev. X 4, 031044), with r²SCAN+rVV10's static polarisabilities and the far atoms' potentials.", "lab_check_and_known_error": "This kind missed its lab check for levels, sites and ionisation energies, and passed it for the type of doping. The levels were measured by tunnelling in Mo and W dichalcogenides on substrates, while these sheets are free, and are themselves uncertain by 0.1 to 0.35 eV. With spin–orbit shifts added, HSE06's one-electron levels missed 21 measured depths by 0.30 eV on average (14% of the gap, against a mark of 10%), mostly by being shallower, and ordered 87% of clearly different pairs rightly. Its charge transition levels missed 12 by 0.29 eV (15%), the screened hybrid's by 0.27 (14%), and both ordered only 55% rightly. HSE06 had the measured type of doping in 24 of 26 cases, and the site, shape or spin in 10 of 14, some of them measured on thicker crystals, and two hosts' ionisation energies missed by 3% on average. Before doubtful measurements were set aside those were 25 of 29, 10 of 15 and, for three hosts, 6%. No formation energy was checked against a measurement. In r²SCAN+rVV10, and mostly in Mo and W dichalcogenides, a cell about twice as large moved formation energies and levels by 0.02 eV on average (under 1% of the mean energy or gap), though a shallow carrier's can move by 0.2. In that functional VASP repeated 49 formation energies to 0.02 eV on average (0.7% of their mean size), and 99 levels to under 0.01 eV (0.3% of the gap). In 59 cases from across this kind, a search with three times the starts found an HSE06 state that was over 0.1 eV lower (4% of a typical gap) at 10 of 195 charges, by up to 0.85 eV, though at none in a Mo or W dichalcogenide.", "definitions": "A defect counts as named while its guests stay near their sites and no other atom leaves its own by most of a bond. Other defects of the same atoms, such as swaps, weren't searched in full. Charge transition levels are thermodynamic, between the lowest shapes and spins found at each charge, and include the weakly screened energy of charging a sheet in vacuum. Of the band gaps, only the screened hybrid's and G₀W₀'s have that energy too, so a level just beyond another method's edge (a negative depth) can be inside a free sheet's gap. The screened hybrid's depths can be a few tenths of an eV too large, as its gap is mostly wider than G₀W₀'s and lacks spin–orbit coupling. A substrate or a dielectric would narrow the gap, and make donors and acceptors shallower. A carrier spreads over the cell if its mean weight on the outer half of the atoms is over 60% of that on all. A charge that is only such a carrier isn't counted, and a method that doesn't hold a charge has no value for its levels. A defect that is positive at mid-gap acts as a donor, and one that is negative as an acceptor, while a neutral one may still be a deep trap. There two charges are given where a level lies within 0.1 eV, and a neutral defect's spread carrier counts as given up. The screening length is 2π times the in-plane polarisability. One-electron levels are Kohn–Sham eigenvalues above that method's valence band, aligned by the far atoms with no charge correction. They're among the ten bands on either side of the last filled one, less those that spread over the cell. Without spin or spin–orbit coupling each holds two electrons. HSE06's solid reservoirs have r²SCAN+rVV10's cells, which are scaled to its own minimum unless they hold layers, chains or molecules. In a limit that is rich in one of the host's elements, the monolayer sets the other's, and no further compound is considered. A method in which the monolayer is unstable against its elements has no such limits. Heights count from the bent sheet, and nearest atoms are in Å from the defect's middle, with z along the normal. Moments are Hirshfeld's. A small v is a vacancy.", "notes": ["In r²SCAN+rVV10 the level to the charge +2 lies well inside the valence band, and isn't listed.", "In r²SCAN+rVV10 the level to the charge -2 lies well inside the conduction band, and isn't listed."], "host_values": {"lattice_constants_Å": {"HSE06": [3.15], "r²SCAN+rVV10": [3.172], "rev-vdW-DF2": [3.17]}, "bonds_in_HSE06_Å": {"Mo–S": [2.39]}, "band_gap_eV": {"HSE06": 2.22, "screened hybrid": 2.75, "r²SCAN+rVV10": 1.77, "rev-vdW-DF2": 1.73, "r²SCAN+rVV10 with spin–orbit coupling": 1.73, "G₀W₀ from r²SCAN, on HSE06's structure": 2.49}, "valence_band_from_the_vacuum_eV": {"HSE06": -6.38, "screened hybrid": -6.66, "r²SCAN+rVV10": -6.16, "rev-vdW-DF2": -6.16, "r²SCAN+rVV10 with spin–orbit coupling": -6.12}, "static_screening_length_in_r²SCAN+rVV10_Å": 42.2, "formation_energy_eV_per_formula_unit": {"HSE06": -2.92, "r²SCAN+rVV10": -2.78, "rev-vdW-DF2": -2.68}}, "formation_energy_when_neutral_eV": {"from black P and bcc Mo": {"HSE06": 5.62, "r²SCAN+rVV10": 5.34, "rev-vdW-DF2": 5.17}, "on the two limits": "They are lower bounds, since a guest's own compounds with the host's elements may form first, which can raise them by several eV.", "Mo-rich, with P from black P": {"HSE06": 5.62, "r²SCAN+rVV10": 5.34, "rev-vdW-DF2": 5.17}, "S-rich, with P from black P": {"HSE06": 2.7, "r²SCAN+rVV10": 2.57, "rev-vdW-DF2": 2.49}}, "charge_with_the_Fermi_level_at_mid_gap": {"HSE06": "0", "screened hybrid": "0", "r²SCAN+rVV10": "0", "rev-vdW-DF2": "0 or -1"}, "charges_stable_within_the_gap": {"HSE06": [1, 0, -1], "screened hybrid": [1, 0, -1]}, "charge_transition_levels": [{"transition": "(+1/0)", "from_the_vacuum_eV": {"HSE06": -6.07, "screened hybrid": -6.05, "r²SCAN+rVV10": -6.06, "rev-vdW-DF2": -6.14, "r²SCAN+rVV10 with spin–orbit coupling": -6.06}, "above_the_valence_band_eV": {"HSE06": 0.3, "screened hybrid": 0.61, "r²SCAN+rVV10": 0.1, "rev-vdW-DF2": 0.02, "r²SCAN+rVV10 with spin–orbit coupling": 0.07}, "below_the_conduction_band_eV": {"HSE06": 1.92, "screened hybrid": 2.14, "r²SCAN+rVV10": 1.67, "rev-vdW-DF2": 1.7, "r²SCAN+rVV10 with spin–orbit coupling": 1.66}}, {"transition": "(0/-1)", "from_the_vacuum_eV": {"HSE06": -5.16, "screened hybrid": -5.14, "r²SCAN+rVV10": -5.16, "rev-vdW-DF2": -5.22, "r²SCAN+rVV10 with spin–orbit coupling": -5.16}, "above_the_valence_band_eV": {"HSE06": 1.22, "screened hybrid": 1.52, "r²SCAN+rVV10": 1.0, "rev-vdW-DF2": 0.94, "r²SCAN+rVV10 with spin–orbit coupling": 0.97}, "below_the_conduction_band_eV": {"HSE06": 1.01, "screened hybrid": 1.23, "r²SCAN+rVV10": 0.77, "rev-vdW-DF2": 0.79, "r²SCAN+rVV10 with spin–orbit coupling": 0.76}}], "agreement_of_the_methods": "HSE06, r²SCAN+rVV10 and rev-vdW-DF2 agree on the sign of the formation energy from the elements, and span 0.45 eV, or 8% of the largest. HSE06, screened hybrid, r²SCAN+rVV10 and rev-vdW-DF2 agree on its charge at mid-gap, though a level lies close to there. From the vacuum, the 4 functionals' (+1/0) levels span 0.09 eV, or 4% of HSE06's gap. From the vacuum, the 4 functionals' (0/-1) levels span 0.08 eV, or 4% of HSE06's gap.", "states": [{"charge": 1, "method": "HSE06", "net_spin_μB": 2, "structure": "One P lies 0.30 Å along the normal and 0.59 Å sideways from a site of Mo, with 5 S at 2.17 (×2), 2.21 (×2) and 2.33 Å and 2 Mo at 2.71 Å. From it, that site's other neighbours are 1 S at 3.34 Å.", "largest_moments_μB": ["Mo 0.38", "Mo 0.38", "S 0.32", "Mo 0.29", "Mo 0.29"], "Bader_charges_e": ["P +0.92"], "one_electron_levels_in_the_gap_eV": {"HSE06": ["1.95: up, empty, 77% on Mo, 22% on S", "2.02: up, empty, 56% on S, 35% on Mo, 9% on P", "0.94: down, empty, 69% on Mo, 30% on S", "0.97: down, empty, 55% on S, 40% on Mo", "2.17: down, empty, 48% on S, 45% on Mo, 7% on P"], "r²SCAN+rVV10 with spin–orbit coupling": ["0.06: filled", "0.47: empty", "0.50: empty", "1.45: empty", "1.50: empty", "1.59: empty"]}, "charge_correction_eV": 0.76, "nearest_atoms": ["P 0.00 0.00 0.33", "S 1.90 -1.10 1.13", "S 0.56 1.39 -1.31", "S -0.92 -1.18 -1.31", "S 0.52 1.60 1.70", "S -1.12 -1.25 1.70", "S 2.26 -1.30 -1.76", "Mo -1.13 2.45 0.11", "Mo -2.69 -0.25 0.11", "Mo 2.14 -3.07 -0.17", "Mo 3.73 -0.32 -0.17", "Mo 2.12 2.50 0.06", "Mo -1.10 -3.08 0.06", "S -2.71 1.57 1.66", "S -2.66 1.53 -1.47"], "next_states_found": [{"higher_by_eV": {"HSE06": 0.06}, "net_spin_μB": 0, "structure": "One P lies 0.29 Å along the normal and 0.58 Å sideways from a site of Mo, with 5 S at 2.16 (×2), 2.21 (×2) and 2.35 Å and 2 Mo at 2.72 Å. From it, that site's other neighbours are 1 S at 3.33 Å. Its moments are opposed (a broken-symmetry state), so this isn't a true gap between multiplets."}, {"higher_by_eV": {"HSE06": 0.24}, "net_spin_μB": 0, "structure": "One P lies 0.32 Å along the normal and 0.57 Å sideways from a site of Mo, with 5 S at 2.16 (×2), 2.20, 2.28 and 2.36 Å and 2 Mo at 2.71 Å. From it, that site's other neighbours are 1 S at 3.33 Å. The sheet bends by 0.1 Å across the cell."}]}, {"charge": 0, "method": "HSE06", "net_spin_μB": 1, "structure": "One P lies 0.28 Å along the normal and 0.57 Å sideways from a site of Mo, with 5 S at 2.17 (×2), 2.19, 2.21 and 2.32 Å and 2 Mo at 2.73 Å. From it, that site's other neighbours are 1 S at 3.28 Å.", "largest_moments_μB": ["Mo 0.42", "S 0.27", "Mo 0.11"], "Bader_charges_e": ["P +0.95"], "one_electron_levels_in_the_gap_eV": {"HSE06": ["0.15: up, filled, 60% on Mo, 38% on S", "0.32: up, filled, 67% on Mo, 31% on S", "2.11: up, empty, 60% on Mo, 36% on S", "2.18: up, empty, 60% on Mo, 36% on S", "0.38: down, filled, 60% on Mo, 38% on S", "1.12: down, empty, 50% on S, 48% on Mo"], "r²SCAN+rVV10 with spin–orbit coupling": ["0.15: filled", "0.29: filled", "0.35: filled", "0.66: empty", "1.58: empty", "1.66 (×2): empty"]}, "nearest_atoms": ["P 0.00 0.00 0.30", "S 1.90 -1.04 1.13", "S 0.57 1.38 -1.30", "S -1.14 -1.23 1.68", "S -0.98 -1.15 -1.32", "S 0.52 1.60 1.68", "S 2.22 -1.28 -1.75", "Mo -1.12 2.48 0.10", "Mo -2.71 -0.23 0.10", "Mo 2.13 -3.01 -0.18", "Mo 3.71 -0.24 -0.12", "Mo 2.13 2.50 0.07", "Mo -1.13 -3.06 0.05", "S -2.71 1.59 1.64", "S -2.66 1.56 -1.48"]}, {"charge": -1, "method": "HSE06", "net_spin_μB": 0, "structure": "One P lies 0.25 Å along the normal and 0.53 Å sideways from a site of Mo, with 5 S at 2.19 (×4) and 2.28 Å and 2 Mo at 2.76 Å. From it, that site's other neighbours are 1 S at 3.25 Å.", "Bader_charges_e": ["P +0.98"], "one_electron_levels_in_the_gap_eV": {"HSE06": ["0.07: filled, 56% on Mo, 42% on S", "0.53: filled, 69% on Mo, 30% on S", "0.63: filled, 60% on S, 38% on Mo"], "r²SCAN+rVV10 with spin–orbit coupling": ["0.05 (×2): filled", "0.51 (×2): filled", "0.61 (×2): filled"]}, "charge_correction_eV": 0.75, "nearest_atoms": ["P 0.00 0.00 0.27", "S 1.83 -1.06 1.12", "S 0.52 1.43 -1.31", "S -0.97 -1.16 -1.31", "S 0.49 1.62 1.65", "S -1.16 -1.23 1.65", "S 2.19 -1.26 -1.77", "Mo -1.16 2.49 0.09", "Mo -2.74 -0.25 0.09", "Mo 2.06 -3.04 -0.14", "Mo 3.66 -0.27 -0.14", "Mo 2.08 2.52 0.06", "Mo -1.14 -3.07 0.06", "S -2.74 1.58 1.63", "S -2.69 1.55 -1.48"], "next_states_found": [{"higher_by_eV": {"HSE06": 0.08}, "net_spin_μB": 0, "structure": "One P lies on a site of Mo, with 6 S at 2.28 Å."}]}], "lowest_neutral_shapes_of_the_search": [{"method": "r²SCAN+rVV10, roughly, in the small cell", "above_the_lowest_eV": 0.0, "net_spin_μB": 1, "structure": "One P lies 0.27 Å along the normal and 0.60 Å sideways from a site of Mo, with 5 S at 2.20 (×2), 2.22, 2.26 and 2.38 Å and 2 Mo at 2.71 Å. From it, that site's other neighbours are 1 S at 3.34 Å."}, {"method": "r²SCAN+rVV10, roughly, in the small cell", "above_the_lowest_eV": 0.28, "net_spin_μB": 1, "structure": "One P lies on a site of Mo, with 6 S at 2.30 (×2) and 2.34 (×4) Å."}], "run_times": ["r²SCAN+rVV10 single point in our DFT code (48 atoms): 16 s on 4 vCPUs (AMD EPYC).", "r²SCAN+rVV10 rough relaxations of the search, up to eight in turn, in our DFT code, 16 runs (48 atoms): 38 to 1,053 s each on 4 vCPUs (AMD EPYC 9755).", "relaxations with a learned potential, and not DFT (48 atoms): 14 s on one shared H100.", "relaxations with the learned potential PET-MAD, and not DFT (48 atoms): 125 s on 16 vCPUs (AMD EPYC).", "r²SCAN+rVV10 single point in our DFT code, 5 runs (108 atoms): 25 to 92 s each on 16 vCPUs (AMD EPYC, AMD EPYC 9755, Intel Xeon 6975P-C).", "r²SCAN+rVV10 relaxation in our DFT code, 11 runs (108 atoms): 63 to 179 s each on 16 vCPUs (AMD EPYC 9755, Intel Xeon 6975P-C, Intel Xeon Platinum 8488C).", "HSE06 single point in our DFT code (108 atoms): 13 s on one H200.", "HSE06 relaxation in our DFT code, 6 runs (108 atoms): 15 to 29 s each on one H100.", "HSE06 search for a lower electronic state in our DFT code, 4 runs (108 atoms): 32 to 42 s each on one H100.", "r²SCAN+rVV10 search for a lower electronic state in our DFT code, 4 runs (108 atoms): 323 to 1,172 s each on 16 vCPUs (AMD EPYC 9755, Intel Xeon 6975P-C, Intel Xeon Platinum 8488C).", "screened hybrid single point in our DFT code (108 atoms): 22 s on one H200.", "screened hybrid single point with a search for a lower electronic state in our DFT code, 3 runs (108 atoms): 38 to 92 s each on one H100.", "rev-vdW-DF2 single point in our DFT code (108 atoms): 21 s on 16 vCPUs (AMD EPYC).", "rev-vdW-DF2 relaxation with a search for a lower electronic state in our DFT code, 3 runs (108 atoms): 85 to 273 s each on 16 vCPUs (AMD EPYC 9755, Intel Xeon 6975P-C).", "r²SCAN+rVV10 spin–orbit single point in our DFT code (108 atoms): 10 s on one H200.", "r²SCAN+rVV10 spin–orbit single point with a search for a lower electronic state in our DFT code, 3 runs (108 atoms): 16 to 65 s each on one H100."]}